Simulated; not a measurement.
{"formula": "Cu7Ag", "space_group": "P4/mmm", "property": "relaxed structure and formation energy", "method": {"name": "r²SCAN", "program": "dft", "known_error": "On alloys and other crystals with few anions or none in our tests, it missed measured formation enthalpies by 0.05 eV per atom and volumes by 1.5% on average. Its competing phases and elements may have used one too. Put on one zero, their energies agreed within 0.13 meV per atom in nine of ten, but about one magnetic run in fifty ended in another state."}, "notes": ["A learned potential took the relaxation's first steps, and DFT finished it. No distortion of lower symmetry was looked for, except any that an order of spins or orbitals brings, so the crystal may be unstable against one.", "The hull is built from a list of measured and predicted phases of these elements, in the same method. Most of those were relaxed by a learned potential and then loosely by DFT, which in a few left the potential's cell as it was.", "In our tests the cohesive energies of 22 transition metals missed by 0.4 eV per atom on average, and a compound carries its elements' errors in proportion.", "The states at the Fermi level are averaged over about 0.1 eV.", "A label such as Cu1 counts that element's sites, in the structure's order.", "The formation energy is relative to fcc Cu and fcc Ag."], "structure": {"cell": {"a": 3.662, "c": 7.274}, "sites": [["Cu", "1a", 0, 0, 0], ["Cu", "1b", 0, 0, 0.5], ["Cu", "1c", 0.5, 0.5, 0], ["Cu", "4i", 0, 0.5, 0.2372], ["Ag", "1d", 0.5, 0.5, 0.5]], "relaxed_in": "r²SCAN", "before_relaxation": {"source": "a calculated one from the Open Quantum Materials Database", "space_group": "P4/mmm", "cell": {"a": 3.692, "c": 7.353}, "sites": [["Cu", "1a", 0, 0, 0], ["Cu", "1b", 0, 0, 0.5], ["Cu", "1c", 0.5, 0.5, 0], ["Cu", "4i", 0, 0.5, 0.2375], ["Ag", "1d", 0.5, 0.5, 0.5]]}}, "values": {"formation_energy_eV_per_atom": 0.057, "energy_above_hull_meV_per_atom": 57, "cohesive_energy_eV_per_atom": 3.71, "band_gap_eV": 0.0, "states_at_fermi_level_per_eV_per_atom": 0.31, "unenhanced_sommerfeld_coefficient_mJ_per_K2_per_mol_of_atoms": 0.72, "density_g_per_cm3": 9.41, "volume_Å3_per_atom": 12.19, "magnetic_order": "none", "dimensions_of_bonding": 3, "is_polar": false, "nearest_neighbours_Å": {"Cu–Cu": 2.52, "Cu–Ag": 2.59}, "neighbours": {"Cu1": "12 Cu (8 at 2.52 and 4 at 2.59 Å) [cuboctahedron]", "Cu2": "4 Ag at 2.59 Å and 8 Cu at 2.65 Å [cuboctahedron]", "Cu3": "12 Cu (8 at 2.52 and 4 at 2.59 Å) [cuboctahedron]", "Cu4": "10 Cu (4 at 2.52, 4 at 2.59 and 2 at 2.65 Å) and 2 Ag at 2.65 Å [cuboctahedron]", "Ag": "12 Cu (4 at 2.59 and 8 at 2.65 Å) [cuboctahedron]"}, "shortest_distances_of_other_pairs_Å": {"Ag–Ag": 3.66}, "lowest_mixture_of_other_formulas": [{"formula": "Cu", "share_of_atoms": 0.875}, {"formula": "Ag", "share_of_atoms": 0.125}], "energy_above_that_mixture_meV_per_atom": 57}, "notes_on_the_results": {"notes": ["Another structure of this formula, one from OQMD in space group Pmmm, lies 6 meV per atom below the crystal. That structure has a formation energy of 0.051 eV per atom and 12.2 Å³ per atom, and is listed with 8 atoms in its primitive cell. On its own mesh of k-points, that structure's gap is zero in r²SCAN.", "No lower state came from starting with parallel spins."]}, "run_times": {"relaxation_and_ground_state": ["The learned potential PET-MAD, first guess at the structure, which DFT may not use (8 atoms): 9 s on 4 vCPUs (Intel Xeon).", "r²SCAN single point, 5 runs (8 atoms): from 9 s (384 k-points, light settings) to 17 s (968 k-points) on 4 vCPUs (AMD EPYC), summing to 70 s.", "r²SCAN relaxation (8 atoms, 384 k-points, 5 steps): 18 s on 4 vCPUs (AMD EPYC).", "r²SCAN relaxation (8 atoms, 968 k-points, 6 steps): 13 s on 16 vCPUs (AMD EPYC).", "r²SCAN single point with band energies (8 atoms, 486 k-points, bands at 214 k-points): 16 s on 4 vCPUs (AMD EPYC).", "Together these used 11 vCPU-minutes."]}}